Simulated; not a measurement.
{"formula": "Cd5TeS4", "space_group": "I-4m2", "property": "point defect", "of": {"defect": "Te on Cd's site", "site": ["Cd", "2a", 0, 0, 0]}, "method": {"name": "DD-RSH-CAM supercell at one k-point, with the atoms held where r²SCAN+rVV10 left them after a search in PBEsol, and corrected for its size", "program": "VASP 6.6.1, with our DFT code for the band gap and the permittivities, and pydefect 0.10.1 for the correction"}, "notes": ["Charges from +4 to −2 were calculated, in a supercell of 50 atoms whose images lie 9.5 Å apart. There, at one mean-value k-point, away from Γ, VASP relaxed 26 defect structures with PBEsol, and then, with r²SCAN+rVV10, the best at each charge that the defect held. A relaxation stops, often at its first step in the second functional, once it is predicted to gain under 4 meV more in the first or 8 meV in the second, and that gain is counted. One that runs out of steps may have up to 50 meV left. The size correction (after Kumagai and Oba) uses a static permittivity of 9.4 to 9.6 by axis. Of three sites it is on the one that is lowest at a charge of +4, by 0.23 and 0.23 eV in PBEsol. Its other charges were started only there, and on another site its levels may differ.", "Only the nearest neighbours are listed, so longer bonds may be left out.", "The remaining notes are on the crystal's structure and ground state.", "Without spin–orbit coupling, a narrow gap in r²SCAN+rVV10 of a compound of Sb, Te, Hg or Tl can be too wide as well as too narrow.", "With spin–orbit coupling a gap in r²SCAN+rVV10 is usually too narrow, so it needn't be nearer the real one than the gap without."], "caution": "Some of these results are doubtful; see the notes after them.", "structure": {"cell": {"a": 4.256, "c": 29.538}, "sites": [["Cd", "2a", 0, 0, 0], ["Cd", "4e", 0, 0, 0.1896], ["Cd", "4e", 0, 0, 0.4056], ["Te", "2c", 0, 0.5, 0.25], ["S", "4f", 0, 0.5, 0.0472], ["S", "4f", 0, 0.5, 0.6418]], "relaxed_in": "r²SCAN+rVV10", "starting_structure": "a calculated one from the Materials Project"}, "values": {"host_band_gap_eV": 1.76, "stable_charges": [2, 1, 0, -1], "further_charges_may_be_stable": true, "transition_levels": [{"charges": "+2/+1", "above_valence_band_eV": 0.15, "below_conduction_band_eV": 1.62}, {"charges": "+1/0", "above_valence_band_eV": 0.56, "below_conduction_band_eV": 1.2}, {"charges": "0/-1", "above_valence_band_eV": 1.7, "below_conduction_band_eV": 0.06}]}, "ground_state": {"method": "r²SCAN+rVV10", "program": "our DFT code", "energy_above_hull_meV_per_atom": 23, "magnetic_order": "none"}, "notes_on_the_results": {"notes": ["VASP then ran DD-RSH-CAM on five of the defect's structures and on the perfect cell, with the atoms held. Those are the states that were stable in r²SCAN or might become so, and the hybrid hasn't tested any other charge. The valence-band top is the perfect cell's highest level, moved by r²SCAN's step from its k-point to the true top, and the gap of 1.8 eV is DD-RSH-CAM's by our DFT code. These values leave out spin–orbit coupling, which narrows the ground state's gap by 0.15 eV. DD-RSH-CAM's share of exact exchange falls from 100% at short range to 17% at long range, which is the inverse of the crystal's electronic permittivity, and is half way between at 0.4 Å.", "As the Fermi level rises through the gap, the defect's charge seems to go from +2 to +1, then 0, then −1. (+2/+1) lies 0.15 eV above the valence-band top and 1.62 eV below the conduction-band bottom. (+1/0) lies 0.56 eV above the valence-band top and 1.20 eV below the conduction-band bottom. (0/−1) lies 1.70 eV above the valence-band top and 0.06 eV below the conduction-band bottom.", "Counting from the valence-band top, the study from r²SCAN+rVV10's energies, in HSE06's gap of 1.4 eV, has (+1/0) at 0.35 eV; (0/−1) at 1.26 eV. That puts (+1/0) 1.04 eV and (0/−1) 0.12 eV below HSE06's conduction-band bottom.", "At a charge of +2, it has 4 S at 2.55 to 2.61 Å, where Cd had 4 S at 2.54 Å. At a charge of +1, with one unpaired electron and 89% of the atoms' spin on one Te and one S, it has 4 S at 2.54 to 3.06 Å, where Cd had 4 S at 2.54 Å, and lies 0.6 Å off the site. At a charge of 0, it has 3 S at 2.57 to 2.65 Å, where Cd had 4 S at 2.54 Å (of which 1 S is now 3.44 Å away), and lies 0.9 Å off the site. At a charge of −1, with one unpaired electron and 73% of the atoms' spin on one Te, it has 2 S at 2.64 to 2.67 Å and 1 Cd at 3.17 Å, where Cd had 4 S at 2.54 Å (of which 2 S are now 3.23 to 3.46 Å away), and lies 1.2 Å off the site, and one S atom has moved 0.7 Å away from the defect's site.", "That near the valence-band top, and at so high a charge, (+2/+1) may not lie in the gap at all, given the error of the correction for the cell's size.", "The study in r²SCAN has these doubts, which the hybrid hasn't tested. A separate search, for the crystal's doping limits, found this defect lower, with a formation energy at the valence-band top of 0.91 eV at a charge of +2 and 1.11 eV at +1, though perhaps on another site. So a stable charge or a level may be missing or wrong here.", "The level (0/−1) lies so near the conduction-band bottom that the charge −1 may not be stable.", "The remaining notes are on the crystal's structure and ground state.", "Learned potentials relaxed some other structures of this formula and put them higher, and DFT didn't calculate them, so one may still be lower."], "on_the_method": {"known_error": "This sort of defect wasn't checked systematically, but donors' levels deeper than 0.1 eV were 0.4 eV from measured ones on average, and anion vacancies' 0.2 eV."}}, "run_times": {"this_property": ["Our DFT code, r²SCAN DFPT permittivity and Born charges with their ground state (10 atoms, 100 k-points, 675-point k-mesh for the density and further k-points of its own for the field's response): 73 s on 16 vCPUs (AMD EPYC).", "Our DFT code, RPA@r²SCAN dielectric matrix at one q-point with its ground state (10 atoms, 9 k-points, 1,116 empty bands, 150 eV screening cutoff): 52 s on 16 vCPUs (AMD EPYC).", "Our DFT code, DD-RSH-CAM single point (10 atoms, 81 k-points): 2.3 min on 16 vCPUs (AMD EPYC).", "Our DFT code, DD-RSH-CAM's screened stand-in single point with band energies (10 atoms, 81 k-points, bands at 1 k-point): 2.5 min on 16 vCPUs (AMD EPYC).", "Our DFT code, r²SCAN single point, 2 runs (10 atoms): 16 s (49 k-points) and 19 s (144 k-points) on 4 vCPUs.", "Our DFT code, r²SCAN single point with band energies, 2 runs (10 atoms, 100 k-points): 25 s (bands at 16 k-points) and 37 s (bands at 75 k-points) on 4 vCPUs (AMD EPYC).", "Our DFT code, HSE06 single point with band energies (10 atoms, 81 k-points, bands at 1 k-point): 1.8 min on 16 vCPUs (Intel Xeon).", "Our DFT code, r²SCAN single point with band energies (10 atoms, 81 k-points, bands at 4 k-points): 7 s on 4 vCPUs (AMD EPYC 9R45).", "Our DFT code, r²SCAN DFPT Γ-point phonons, permittivity and Born charges with their ground state (10 atoms, 100 k-points, 675-point k-mesh for the density and further k-points of its own for the field's response): 9 s on one H100 GPU.", "pydefect, finite-size charge corrections, 29 runs: 2 to 3 s each on 4 vCPUs, summing to 64 s.", "Its runs, timed or not, include those on the perfect crystal, and the semilocal search for the defect's structures."]}}